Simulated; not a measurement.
{"material": "VPt on GaP(001)", "family": "metallic compounds on III–V and II–VI semiconductors", "design": {"semiconductor": "GaP", "face": "(001)", "contact": "VPt"}, "name": "VPt on GaP(001)", "semiconductor": "GaP", "semiconductor_face": "(001)", "contact": "VPt", "contact_structure": "relaxed from COD 1538690", "contact_space_group": "P4/mmm", "spin": "none, so any magnetic order is left out", "terminating_element": null, "segregated_element": null, "method": "Periodic cells of alternating semiconductor and contact, each with two interfaces and its own orientation of the contact, which takes the strain. The learned potential PET-MAD chose each cell's endings and arrangement. Our DFT code then relaxed all but the semiconductor's middle in r²SCAN (PAW, 480 eV). A barrier joins r²SCAN's Fermi level to the bulk's HSE06 band edges through the electrostatic potential in that middle, with spin–orbit coupling in the valence edge. It and the interface energy are means of the cell's two interfaces. The interface energy is against the bulk semiconductor and the strained contact, whose strain energy is the learned potential's, at the chemical potentials given, which are in the middle of any range that is left free, and against the pure element for any added atoms. That with no reservoir has each cell at the potentials that favour it least, of those that the two crystals allow. A relaxation has settled once its forces are under 0.12 eV/Å and the next step promises under 0.03 eV, or once they are under 0.35 eV/Å and two steps have gained under 0.03 eV.", "check_against_measurements": {"summary": "This method failed its comparison with measurements on such contacts. Against 47 published barriers of cleanly laid contacts on III–V crystals, nearly all pure metals and two on an antimony-covered face, it was 0.30 eV off (root mean square), and 0.19 eV too low on average. The difference between two contacts on one crystal was 0.22 eV off, which is worse than the 0.17 eV of predicting none, though the difference between two semiconductors under one metal did beat that. These compounds, the ordered alloys and interface energies are unchecked. So these values are this method's, and aren't known to be a real contact's.", "properties": {}}, "notes": ["every interface is clean and at 0 K; the search lets the outer 3 to 4 Å of each crystal mix, which for a reactive metal can take up most or all of the contact, as that may be only 11 Å thick", "the search is short and can miss the lowest arrangement, and the barriers have no image lowering or band bending", "the k-mesh is shifted to leave out the zone's centre, so states at a band's very edge aren't sampled; a negative barrier means that the Fermi level lies in the band, and its size is rough", "VASP supplied the band edges' small steps from the k-mesh to the true extrema, and the spin–orbit shift"], "caution": "Some of these results are doubtful; see the notes after them.", "electron_barrier_eV": 1.09, "hole_barrier_eV": 1.14, "hse06_band_gap_eV": 2.23, "interface_energy_J_per_m2": 0.82, "interface_energy_with_no_reservoir_J_per_m2": 1.61, "values_are": "means over the cells", "cells_without_a_result": 0, "barrier_standard_error_eV": 0.16, "barrier_standard_error_is": "from these cells' scatter", "chemical_potentials_against_the_elements_eV": {"Ga": -0.53, "P": -0.53, "V": -0.62, "Pt": -0.62}, "cells": [{"contact_face": "(110)", "contact_strains_percent": [1.5, -0.8], "area_angstrom2": 59.4, "formula": "Ga32P36Pt28V28", "electron_barrier_eV": 0.79, "hole_barrier_eV": 1.45, "interface_energy_J_per_m2": 0.69, "rough_electron_barriers_at_the_semiconductors_upper_and_lower_faces_from_the_field_in_its_middle_eV": [0.69, 0.89], "k_mesh": [4, 4, 1], "largest_force_eV_per_angstrom": 0.1, "relaxation_settled": true, "thickest_mixed_layer_angstrom": 0.0, "contact_atoms": 56, "contact_atoms_over_3.6_angstrom_from_the_semiconductors": 32, "structure_from_the_learned_potential": {"lattice_angstrom": [[7.707, 0.0, 0.0], [0.0, 7.707, 0.0], [-1.934, -1.932, 36.189]], "species": ["V", "V", "V", "V", "Pt", "Pt", "Pt", "Pt", "V", "V", "V", "V", "Pt", "Pt", "Pt", "Pt", "P", "P", "P", "P", "Ga", "Ga", "Ga", "Ga", "P", "P", "P", "P", "Ga", "Ga", "Ga", "Ga", "P", "P", "P", "P", "Ga", "Ga", "Ga", "Ga", "P", "P", "P", "P", "Ga", "Ga", "Ga", "Ga", "P", "P", "P", "P", "Ga", "Ga", "Ga", "Ga", "P", "P", "P", "P", "Ga", "Ga", "Ga", "Ga", "P", "P", "P", "P", "Ga", "Ga", "Ga", "Ga", "P", "P", "P", "P", "Ga", "Ga", "Ga", "Ga", "P", "P", "P", "P", "Pt", "Pt", "Pt", "Pt", "V", "V", "V", "V", "V", "V", "V", "V", "Pt", "Pt", "Pt", "Pt", "V", "V", "V", "V", "Pt", "Pt", "Pt", "Pt", "V", "V", "V", "V", "Pt", "Pt", "Pt", "Pt", "V", "V", "V", "V", "Pt", "Pt", "Pt", "Pt"], "cartesian_positions_angstrom": [[7.708, 5.778, -13.622], [3.854, 1.925, -13.622], [3.854, 5.778, -13.622], [7.708, 1.925, -13.622], [1.93, 3.853, -13.579], [5.784, 7.706, -13.579], [5.784, 3.853, -13.579], [1.93, 7.707, -13.579], [5.785, 1.925, -11.846], [5.785, 5.778, -11.846], [1.931, 1.925, -11.846], [1.931, 5.778, -11.846], [3.856, 7.705, -11.652], [3.856, 3.851, -11.652], [7.709, 7.705, -11.652], [7.709, 3.851, -11.652], [-0.001, 1.925, -10.296], [3.853, 5.779, -10.296], [3.853, 1.925, -10.296], [-0.001, 5.779, -10.296], [1.926, 1.926, -8.835], [5.78, 1.926, -8.835], [1.926, 5.779, -8.835], [5.78, 5.779, -8.835], [5.781, 3.852, -7.493], [1.927, -0.002, -7.493], [1.927, 3.852, -7.493], [5.781, -0.002, -7.493], [3.855, 3.855, -6.119], [3.855, 0.001, -6.12], [0.001, 3.855, -6.119], [0.001, 0.001, -6.119], [3.854, 5.781, -4.769], [3.854, 1.927, -4.769], [0.0, 5.781, -4.769], [0.0, 1.927, -4.769], [5.781, 1.927, -3.406], [5.781, 5.781, -3.406], [1.927, 1.927, -3.406], [1.927, 5.781, -3.406], [5.781, 3.854, -2.044], [5.781, 0.0, -2.044], [1.927, 3.854, -2.044], [1.927, 0.0, -2.044], [0.0, 0.0, -0.681], [0.0, 3.854, -0.681], [3.854, 0.0, -0.681], [3.854, 3.854, -0.681], [0.0, 1.927, 0.681], [0.0, 5.781, 0.681], [3.854, 1.927, 0.681], [3.854, 5.781, 0.681], [1.927, 5.781, 2.044], [1.927, 1.927, 2.044], [5.781, 5.781, 2.044], [5.781, 1.927, 2.044], [1.927, 0.0, 3.406], [1.927, 3.854, 3.406], [5.781, 0.0, 3.406], [5.781, 3.854, 3.406], [3.854, 3.854, 4.769], [3.854, 0.0, 4.769], [7.708, 3.854, 4.769], [7.708, 0.0, 4.769], [3.852, 5.78, 6.145], [3.852, 1.926, 6.145], [7.707, 5.78, 6.145], [7.707, 1.926, 6.146], [1.927, 5.781, 7.488], [5.78, 5.781, 7.486], [1.927, 1.928, 7.488], [5.78, 1.928, 7.486], [5.782, 3.854, 8.865], [1.928, -0.001, 8.866], [1.927, 3.853, 8.866], [5.782, 7.706, 8.864], [3.856, 3.851, 10.206], [0.001, 3.851, 10.206], [0.001, 7.705, 10.206], [3.856, 7.705, 10.206], [7.705, 1.922, 11.669], [7.705, 5.776, 11.669], [3.852, 5.776, 11.669], [3.852, 1.922, 11.669], [1.926, 5.777, 13.047], [1.926, 1.923, 13.047], [5.78, 5.777, 13.047], [5.779, 1.923, 13.047], [0.004, 7.702, 13.291], [3.857, 3.848, 13.291], [0.003, 3.848, 13.292], [3.856, 7.702, 13.292], [1.917, 7.701, 14.985], [1.916, 3.847, 14.986], [5.77, 3.847, 14.986], [5.77, 7.701, 14.987], [7.704, 5.774, 15.0], [7.704, 1.92, 15.0], [3.85, 1.92, 15.0], [3.85, 5.774, 15.0], [3.848, 7.702, 16.908], [3.848, 3.848, 16.908], [7.701, 7.702, 16.908], [7.702, 3.848, 16.908], [5.776, 5.776, 16.903], [5.776, 1.922, 16.903], [1.923, 5.776, 16.903], [1.923, 1.922, 16.903], [1.921, 7.701, 18.792], [1.921, 3.848, 18.791], [5.775, 7.701, 18.792], [5.775, 3.848, 18.792], [3.849, 5.775, 18.795], [3.849, 1.921, 18.795], [7.703, 5.775, 18.795], [7.703, 1.921, 18.795], [7.702, 7.702, 20.674], [7.702, 3.848, 20.674], [3.848, 7.702, 20.674], [3.848, 3.848, 20.674], [1.922, 5.775, 20.69], [1.922, 1.922, 20.69], [5.776, 5.775, 20.69], [5.776, 1.922, 20.69]]}, "structure_relaxed_in_r2scan": {"lattice_angstrom": [[7.707, 0.0, 0.0], [0.0, 7.707, 0.0], [-1.933, -1.93, 36.17]], "species": ["V", "V", "V", "V", "Pt", "Pt", "Pt", "Pt", "V", "V", "V", "V", "Pt", "Pt", "Pt", "Pt", "P", "P", "P", "P", "Ga", "Ga", "Ga", "Ga", "P", "P", "P", "P", "Ga", "Ga", "Ga", "Ga", "P", "P", "P", "P", "Ga", "Ga", "Ga", "Ga", "P", "P", "P", "P", "Ga", "Ga", "Ga", "Ga", "P", "P", "P", "P", "Ga", "Ga", "Ga", "Ga", "P", "P", "P", "P", "Ga", "Ga", "Ga", "Ga", "P", "P", "P", "P", "Ga", "Ga", "Ga", "Ga", "P", "P", "P", "P", "Ga", "Ga", "Ga", "Ga", "P", "P", "P", "P", "Pt", "Pt", "Pt", "Pt", "V", "V", "V", "V", "V", "V", "V", "V", "Pt", "Pt", "Pt", "Pt", "V", "V", "V", "V", "Pt", "Pt", "Pt", "Pt", "V", "V", "V", "V", "Pt", "Pt", "Pt", "Pt", "V", "V", "V", "V", "Pt", "Pt", "Pt", "Pt"], "cartesian_positions_angstrom": [[7.709, 5.78, -13.604], [3.855, 1.926, -13.604], [3.855, 5.78, -13.604], [7.709, 1.926, -13.604], [1.928, 3.853, -13.597], [5.782, 7.707, -13.597], [5.782, 3.853, -13.597], [1.928, 7.707, -13.597], [5.78, 1.926, -11.816], [5.78, 5.78, -11.816], [1.927, 1.926, -11.816], [1.927, 5.78, -11.816], [3.855, 7.707, -11.697], [3.855, 3.854, -11.697], [7.708, 7.707, -11.697], [7.708, 3.854, -11.697], [-0.0, 1.926, -10.274], [3.853, 5.78, -10.274], [3.853, 1.926, -10.274], [-0.0, 5.78, -10.274], [1.926, 1.927, -8.848], [5.78, 1.927, -8.848], [1.926, 5.781, -8.848], [5.78, 5.781, -8.848], [5.78, 3.854, -7.503], [1.927, 0.0, -7.503], [1.927, 3.854, -7.503], [5.78, 0.0, -7.503], [3.854, 3.854, -6.139], [3.854, -0.0, -6.139], [-0.0, 3.854, -6.139], [-0.0, -0.0, -6.139], [3.854, 5.781, -4.769], [3.854, 1.927, -4.769], [0.0, 5.781, -4.769], [0.0, 1.927, -4.769], [5.781, 1.927, -3.406], [5.781, 5.781, -3.406], [1.927, 1.927, -3.406], [1.927, 5.781, -3.406], [5.781, 3.854, -2.044], [5.781, 0.0, -2.044], [1.927, 3.854, -2.044], [1.927, 0.0, -2.044], [0.0, 0.0, -0.681], [0.0, 3.854, -0.681], [3.854, 0.0, -0.681], [3.854, 3.854, -0.681], [0.0, 1.927, 0.681], [0.0, 5.781, 0.681], [3.854, 1.927, 0.681], [3.854, 5.781, 0.681], [1.927, 5.781, 2.044], [1.927, 1.927, 2.044], [5.781, 5.781, 2.044], [5.781, 1.927, 2.044], [1.927, 0.0, 3.406], [1.927, 3.854, 3.406], [5.781, 0.0, 3.406], [5.781, 3.854, 3.406], [3.854, 3.854, 4.769], [3.854, 0.0, 4.769], [7.708, 3.854, 4.769], [7.708, 0.0, 4.769], [3.853, 5.78, 6.142], [3.853, 1.927, 6.142], [7.706, 5.78, 6.142], [7.706, 1.927, 6.142], [1.925, 5.78, 7.513], [5.779, 5.78, 7.514], [1.925, 1.926, 7.513], [5.779, 1.926, 7.514], [5.776, 3.852, 8.885], [1.923, -0.001, 8.884], [1.923, 3.852, 8.884], [5.776, 7.706, 8.885], [3.849, 3.851, 10.233], [-0.004, 3.851, 10.233], [-0.004, 7.705, 10.233], [3.849, 7.705, 10.233], [7.703, 1.924, 11.632], [7.703, 5.778, 11.632], [3.849, 5.778, 11.632], [3.849, 1.924, 11.632], [1.922, 5.777, 13.084], [1.922, 1.923, 13.084], [5.775, 5.777, 13.084], [5.775, 1.923, 13.084], [-0.004, 7.704, 13.257], [3.849, 3.85, 13.257], [-0.005, 3.85, 13.257], [3.848, 7.704, 13.257], [1.922, 7.703, 14.943], [1.922, 3.849, 14.944], [5.776, 3.849, 14.943], [5.776, 7.703, 14.944], [7.704, 5.776, 15.008], [7.704, 1.922, 15.008], [3.85, 1.922, 15.008], [3.85, 5.776, 15.008], [3.851, 7.703, 16.9], [3.851, 3.85, 16.9], [7.704, 7.703, 16.9], [7.705, 3.85, 16.9], [5.776, 5.776, 16.896], [5.776, 1.923, 16.896], [1.923, 5.776, 16.897], [1.923, 1.922, 16.897], [1.922, 7.703, 18.782], [1.922, 3.849, 18.781], [5.776, 7.703, 18.781], [5.775, 3.849, 18.781], [3.849, 5.776, 18.778], [3.849, 1.922, 18.778], [7.703, 5.776, 18.778], [7.703, 1.922, 18.778], [7.703, 7.703, 20.641], [7.703, 3.849, 20.641], [3.849, 7.703, 20.641], [3.849, 3.849, 20.641], [1.922, 5.776, 20.67], [1.922, 1.923, 20.67], [5.776, 5.776, 20.67], [5.776, 1.923, 20.67]]}}, {"contact_face": "(001)", "contact_strains_percent": [1.5, 1.5], "area_angstrom2": 59.4, "formula": "Ga36P32Pt33V25", "electron_barrier_eV": 1.18, "hole_barrier_eV": 1.06, "interface_energy_J_per_m2": 0.83, "rough_electron_barriers_at_the_semiconductors_upper_and_lower_faces_from_the_field_in_its_middle_eV": [1.45, 0.91], "k_mesh": [4, 4, 1], "largest_force_eV_per_angstrom": 0.094, "relaxation_settled": true, "thickest_mixed_layer_angstrom": 0.3, "contact_atoms": 58, "contact_atoms_over_3.6_angstrom_from_the_semiconductors": 40, "structure_from_the_learned_potential": {"lattice_angstrom": [[7.707, 0.0, 0.0], [0.0, 7.707, 0.0], [1.916, 1.938, 37.156]], "species": ["V", "V", "V", "V", "V", "V", "V", "V", "Pt", "Pt", "Pt", "Pt", "Pt", "Pt", "Pt", "Pt", "Ga", "Ga", "Ga", "Ga", "V", "Pt", "P", "P", "P", "P", "Ga", "Ga", "Ga", "Ga", "P", "P", "P", "P", "Ga", "Ga", "Ga", "Ga", "P", "P", "P", "P", "Ga", "Ga", "Ga", "Ga", "P", "P", "P", "P", "Ga", "Ga", "Ga", "Ga", "P", "P", "P", "P", "Ga", "Ga", "Ga", "Ga", "P", "P", "P", "P", "Ga", "Ga", "Ga", "Ga", "P", "P", "P", "P", "Ga", "Ga", "Ga", "Ga", "P", "P", "P", "P", "Ga", "Ga", "Ga", "Ga", "Pt", "Pt", "Pt", "Pt", "Pt", "Pt", "Pt", "Pt", "V", "V", "V", "V", "V", "V", "V", "V", "Pt", "Pt", "Pt", "Pt", "Pt", "Pt", "Pt", "Pt", "V", "V", "V", "V", "V", "V", "V", "V", "Pt", "Pt", "Pt", "Pt", "Pt", "Pt", "Pt", "Pt"], "cartesian_positions_angstrom": [[1.932, 1.918, -15.537], [5.788, 5.774, -15.525], [3.896, 3.817, -15.521], [7.678, 3.817, -15.52], [3.895, 0.02, -15.522], [7.68, 0.018, -15.521], [1.932, 5.774, -15.499], [5.787, 1.918, -15.492], [3.878, 5.773, -13.748], [7.697, 5.773, -13.745], [0.02, 1.919, -13.704], [3.846, 1.919, -13.704], [1.934, 3.862, -13.633], [1.935, 7.683, -13.629], [5.787, 3.825, -13.49], [5.788, 0.012, -13.492], [0.042, 3.972, -11.791], [3.831, 3.971, -11.79], [0.038, 7.574, -11.79], [3.834, 7.569, -11.79], [5.783, 1.918, -11.69], [1.929, 1.923, -11.428], [3.999, 1.911, -10.239], [7.561, 1.917, -10.236], [0.034, 5.774, -10.232], [3.824, 5.771, -10.231], [5.783, 5.78, -8.93], [1.929, 5.783, -8.873], [1.928, 1.931, -8.838], [5.78, 1.926, -8.672], [1.926, 7.706, -7.514], [1.928, 3.86, -7.512], [5.781, 3.907, -7.476], [5.78, 7.652, -7.475], [3.847, 3.854, -6.118], [3.846, 0.002, -6.119], [0.01, 3.853, -6.118], [0.009, 0.003, -6.119], [3.854, 5.781, -4.769], [3.854, 1.927, -4.769], [0.0, 5.781, -4.769], [0.0, 1.927, -4.769], [5.781, 1.927, -3.406], [5.781, 5.781, -3.406], [1.927, 1.927, -3.406], [1.927, 5.781, -3.406], [5.781, 3.854, -2.044], [5.781, 0.0, -2.044], [1.927, 3.854, -2.044], [1.927, 0.0, -2.044], [0.0, 0.0, -0.681], [0.0, 3.854, -0.681], [3.854, 0.0, -0.681], [3.854, 3.854, -0.681], [0.0, 1.927, 0.681], [0.0, 5.781, 0.681], [3.854, 1.927, 0.681], [3.854, 5.781, 0.681], [1.927, 5.781, 2.044], [1.927, 1.927, 2.044], [5.781, 5.781, 2.044], [5.781, 1.927, 2.044], [1.927, 0.0, 3.406], [1.927, 3.854, 3.406], [5.781, 0.0, 3.406], [5.781, 3.854, 3.406], [3.854, 3.854, 4.769], [3.854, 0.0, 4.769], [7.708, 3.854, 4.769], [7.708, 0.0, 4.769], [3.853, 5.78, 6.132], [3.853, 1.926, 6.132], [7.707, 5.78, 6.132], [7.707, 1.926, 6.132], [5.781, 1.926, 7.495], [1.927, 5.78, 7.494], [1.927, 1.926, 7.494], [5.781, 5.78, 7.494], [5.778, 7.705, 8.866], [1.925, 7.705, 8.866], [5.778, 3.852, 8.866], [1.925, 3.852, 8.866], [7.705, 0.008, 10.29], [7.705, 3.863, 10.29], [3.852, 0.009, 10.29], [3.852, 3.862, 10.29], [7.705, 5.786, 12.087], [7.705, 1.932, 12.088], [3.851, 1.932, 12.087], [3.851, 5.786, 12.088], [1.924, 3.859, 12.132], [5.778, 3.859, 12.132], [5.778, 0.005, 12.133], [1.925, 0.006, 12.133], [5.778, 5.783, 13.942], [1.922, 5.785, 13.942], [5.777, 1.932, 13.942], [1.922, 1.934, 13.942], [7.704, 3.859, 13.981], [7.705, 0.005, 13.98], [3.851, 3.858, 13.98], [3.851, 0.004, 13.98], [5.779, 3.859, 15.873], [3.853, 1.932, 15.867], [5.78, 0.005, 15.871], [3.853, 5.786, 15.867], [1.926, 3.859, 15.873], [7.706, 1.932, 15.868], [1.926, 0.005, 15.871], [7.706, 5.786, 15.869], [3.849, 3.858, 17.8], [1.929, 1.926, 17.792], [3.85, 0.004, 17.8], [1.929, 5.79, 17.792], [7.703, 3.858, 17.793], [5.769, 1.925, 17.792], [7.703, 0.004, 17.801], [5.769, 5.79, 17.792], [5.779, 3.859, 19.711], [3.852, 1.932, 19.729], [5.778, 0.005, 19.73], [3.852, 5.787, 19.73], [1.924, 3.859, 19.712], [7.705, 1.933, 19.707], [1.925, 0.005, 19.73], [7.705, 5.785, 19.707]]}, "structure_relaxed_in_r2scan": {"lattice_angstrom": [[7.707, 0.0, 0.0], [0.0, 7.707, 0.0], [1.919, 1.939, 37.154]], "species": ["V", "V", "V", "V", "V", "V", "V", "V", "Pt", "Pt", "Pt", "Pt", "Pt", "Pt", "Pt", "Pt", "Ga", "Ga", "Ga", "Ga", "V", "Pt", "P", "P", "P", "P", "Ga", "Ga", "Ga", "Ga", "P", "P", "P", "P", "Ga", "Ga", "Ga", "Ga", "P", "P", "P", "P", "Ga", "Ga", "Ga", "Ga", "P", "P", "P", "P", "Ga", "Ga", "Ga", "Ga", "P", "P", "P", "P", "Ga", "Ga", "Ga", "Ga", "P", "P", "P", "P", "Ga", "Ga", "Ga", "Ga", "P", "P", "P", "P", "Ga", "Ga", "Ga", "Ga", "P", "P", "P", "P", "Ga", "Ga", "Ga", "Ga", "Pt", "Pt", "Pt", "Pt", "Pt", "Pt", "Pt", "Pt", "V", "V", "V", "V", "V", "V", "V", "V", "Pt", "Pt", "Pt", "Pt", "Pt", "Pt", "Pt", "Pt", "V", "V", "V", "V", "V", "V", "V", "V", "Pt", "Pt", "Pt", "Pt", "Pt", "Pt", "Pt", "Pt"], "cartesian_positions_angstrom": [[1.931, 1.918, -15.539], [5.785, 5.772, -15.514], [3.864, 3.827, -15.534], [7.706, 3.827, -15.534], [3.864, 0.007, -15.533], [7.706, 0.008, -15.533], [1.932, 5.771, -15.509], [5.785, 1.918, -15.507], [3.88, 5.771, -13.768], [7.69, 5.772, -13.769], [-0.001, 1.918, -13.747], [3.864, 1.918, -13.747], [1.931, 3.85, -13.673], [1.931, 7.693, -13.673], [5.785, 3.827, -13.532], [5.785, 0.009, -13.532], [0.036, 3.994, -11.824], [3.825, 3.996, -11.825], [0.037, 7.55, -11.825], [3.824, 7.549, -11.826], [5.782, 1.919, -11.552], [1.93, 1.921, -11.483], [3.953, 1.918, -10.261], [7.611, 1.918, -10.26], [0.023, 5.773, -10.23], [3.833, 5.773, -10.23], [5.782, 5.778, -8.918], [1.928, 5.778, -8.888], [1.927, 1.924, -8.847], [5.78, 1.924, -8.727], [1.927, 7.698, -7.515], [1.928, 3.857, -7.515], [5.781, 3.892, -7.476], [5.781, 7.665, -7.476], [3.85, 3.852, -6.129], [3.85, 0.002, -6.13], [0.005, 3.851, -6.129], [0.004, 0.002, -6.129], [3.854, 5.781, -4.769], [3.854, 1.927, -4.769], [0.0, 5.781, -4.769], [0.0, 1.927, -4.769], [5.781, 1.927, -3.406], [5.781, 5.781, -3.406], [1.927, 1.927, -3.406], [1.927, 5.781, -3.406], [5.781, 3.854, -2.044], [5.781, 0.0, -2.044], [1.927, 3.854, -2.044], [1.927, 0.0, -2.044], [0.0, 0.0, -0.681], [0.0, 3.854, -0.681], [3.854, 0.0, -0.681], [3.854, 3.854, -0.681], [0.0, 1.927, 0.681], [0.0, 5.781, 0.681], [3.854, 1.927, 0.681], [3.854, 5.781, 0.681], [1.927, 5.781, 2.044], [1.927, 1.927, 2.044], [5.781, 5.781, 2.044], [5.781, 1.927, 2.044], [1.927, 0.0, 3.406], [1.927, 3.854, 3.406], [5.781, 0.0, 3.406], [5.781, 3.854, 3.406], [3.854, 3.854, 4.769], [3.854, 0.0, 4.769], [7.708, 3.854, 4.769], [7.708, 0.0, 4.769], [3.853, 5.781, 6.14], [3.853, 1.927, 6.14], [7.707, 5.781, 6.14], [7.707, 1.927, 6.14], [5.78, 1.928, 7.517], [1.926, 5.781, 7.518], [1.926, 1.928, 7.518], [5.78, 5.781, 7.517], [5.778, 7.708, 8.88], [1.924, 7.708, 8.88], [5.778, 3.854, 8.878], [1.925, 3.854, 8.878], [7.705, 0.002, 10.286], [7.705, 3.857, 10.284], [3.851, 0.003, 10.285], [3.851, 3.856, 10.285], [7.704, 5.783, 12.11], [7.704, 1.929, 12.11], [3.851, 1.93, 12.111], [3.85, 5.783, 12.111], [1.923, 3.857, 12.108], [5.778, 3.857, 12.108], [5.777, 0.003, 12.106], [1.924, 0.003, 12.106], [5.777, 5.783, 13.892], [1.924, 5.782, 13.892], [5.777, 1.932, 13.892], [1.924, 1.931, 13.892], [7.704, 3.856, 13.958], [7.704, 0.002, 13.954], [3.85, 3.856, 13.957], [3.85, 0.003, 13.956], [5.776, 3.856, 15.853], [3.85, 1.93, 15.867], [5.777, 0.003, 15.848], [3.85, 5.783, 15.867], [1.924, 3.856, 15.853], [7.704, 1.929, 15.86], [1.923, 0.003, 15.848], [7.704, 5.784, 15.86], [3.85, 3.856, 17.785], [1.914, 1.926, 17.77], [3.85, 0.003, 17.783], [1.914, 5.787, 17.77], [7.704, 3.856, 17.784], [5.785, 1.926, 17.77], [7.704, 0.003, 17.782], [5.785, 5.788, 17.77], [5.776, 3.857, 19.7], [3.85, 1.928, 19.683], [5.781, 0.003, 19.711], [3.85, 5.786, 19.683], [1.924, 3.857, 19.7], [7.704, 1.933, 19.713], [1.92, 0.003, 19.711], [7.704, 5.781, 19.714]]}}, {"contact_face": "(001)", "contact_strains_percent": [1.5, 1.5], "area_angstrom2": 74.3, "formula": "Ga47P40Pt41V30", "electron_barrier_eV": 1.31, "hole_barrier_eV": 0.93, "interface_energy_J_per_m2": 0.95, "rough_electron_barriers_at_the_semiconductors_upper_and_lower_faces_from_the_field_in_its_middle_eV": [1.43, 1.18], "k_mesh": [4, 4, 1], "largest_force_eV_per_angstrom": 0.047, "relaxation_settled": true, "thickest_mixed_layer_angstrom": 0.4, "contact_atoms": 71, "contact_atoms_over_3.6_angstrom_from_the_semiconductors": 48, "structure_from_the_learned_potential": {"lattice_angstrom": [[3.854, 7.707, 0.0], [-7.707, 3.854, 0.0], [-2.081, 2.555, 37.488]], "species": ["V", "V", "V", "V", "V", "V", "V", "V", "V", "V", "Pt", "Pt", "Pt", "Pt", "Pt", "Pt", "Pt", "Pt", "Pt", "Pt", "Ga", "Ga", "Ga", "Pt", "Ga", "Ga", "Ga", "P", "P", "P", "P", "P", "Ga", "Ga", "Ga", "Ga", "Ga", "P", "P", "P", "P", "P", "Ga", "Ga", "Ga", "Ga", "Ga", "P", "P", "P", "P", "P", "Ga", "Ga", "Ga", "Ga", "Ga", "P", "P", "P", "P", "P", "Ga", "Ga", "Ga", "Ga", "Ga", "P", "P", "P", "P", "P", "Ga", "Ga", "Ga", "Ga", "Ga", "P", "P", "P", "P", "P", "Ga", "Ga", "Ga", "Ga", "Ga", "P", "P", "P", "P", "P", "Ga", "Ga", "Ga", "Ga", "Ga", "P", "P", "P", "P", "P", "Ga", "Ga", "Ga", "Ga", "Ga", "Ga", "Pt", "Pt", "Pt", "Pt", "Pt", "Pt", "Pt", "Pt", "Pt", "Pt", "V", "V", "V", "V", "V", "V", "V", "V", "V", "V", "Pt", "Pt", "Pt", "Pt", "Pt", "Pt", "Pt", "Pt", "Pt", "Pt", "V", "V", "V", "V", "V", "V", "V", "V", "V", "V", "Pt", "Pt", "Pt", "Pt", "Pt", "Pt", "Pt", "Pt", "Pt", "Pt"], "cartesian_positions_angstrom": [[-1.828, 9.023, -15.683], [-2.188, 6.327, -15.675], [-5.365, 3.983, -15.623], [0.944, 8.596, -15.625], [-2.547, 3.602, -15.626], [-4.964, 6.766, -15.624], [0.136, 3.272, -15.602], [-0.313, 0.509, -15.605], [-4.602, 9.449, -15.606], [0.542, 5.909, -15.591], [-3.372, 7.867, -13.9], [-0.661, 7.508, -13.884], [-4.148, 2.473, -13.852], [-6.452, 5.514, -13.812], [-3.757, 5.15, -13.866], [-2.987, 10.544, -13.802], [-1.428, 2.106, -13.806], [-1.06, 4.769, -13.732], [1.656, 4.359, -13.617], [2.009, 7.136, -13.606], [-2.122, 6.37, -12.091], [0.163, 3.9, -11.667], [3.593, 7.836, -11.777], [-1.937, 8.896, -11.678], [-3.926, 3.835, -11.693], [-4.542, 7.836, -11.604], [0.525, 7.656, -11.607], [-3.925, 5.807, -10.28], [-0.01, 1.966, -10.296], [-3.816, 1.925, -10.278], [-3.859, 9.739, -10.289], [0.038, 5.779, -10.18], [-5.839, 5.75, -8.852], [-1.946, 5.81, -8.862], [-1.931, 9.596, -8.873], [-1.881, 1.944, -8.856], [1.94, 5.763, -8.805], [-5.782, 3.831, -7.506], [-1.94, 3.871, -7.503], [1.943, 7.722, -7.489], [-5.769, 7.679, -7.483], [-1.934, 7.706, -7.486], [0.004, 7.711, -6.13], [-3.86, 3.855, -6.131], [-3.85, 7.704, -6.116], [0.011, 0.001, -6.122], [-0.004, 3.858, -6.129], [-3.854, 1.927, -4.769], [-3.854, 5.781, -4.769], [-3.854, 9.634, -4.769], [0.0, 1.927, -4.769], [0.0, 5.781, -4.769], [1.927, 5.781, -3.406], [-1.927, 1.927, -3.406], [-1.927, 5.781, -3.406], [-1.927, 9.634, -3.406], [-5.781, 5.781, -3.406], [1.927, 7.708, -2.044], [-1.927, 3.854, -2.044], [-1.927, 7.708, -2.044], [-5.781, 3.854, -2.044], [1.927, 3.854, -2.044], [-3.854, 7.708, -0.681], [0.0, 0.0, -0.681], [0.0, 3.854, -0.681], [0.0, 7.708, -0.681], [-3.854, 3.854, -0.681], [-3.854, 9.634, 0.681], [0.0, 1.927, 0.681], [0.0, 5.781, 0.681], [0.0, 9.634, 0.681], [-3.854, 5.781, 0.681], [-1.927, 5.781, 2.044], [-1.927, 9.634, 2.044], [-5.781, 5.781, 2.044], [1.927, 5.781, 2.044], [-1.927, 1.927, 2.044], [-1.927, 7.708, 3.406], [-5.781, 3.854, 3.406], [1.927, 3.854, 3.406], [1.927, 7.708, 3.406], [-1.927, 3.854, 3.406], [0.0, 3.854, 4.769], [0.0, 7.708, 4.769], [-3.854, 3.854, 4.769], [-3.854, 7.708, 4.769], [-3.854, 11.561, 4.769], [-0.005, 5.78, 6.13], [0.0, 9.633, 6.123], [-3.849, 5.779, 6.13], [-3.914, 9.627, 6.14], [0.055, 1.933, 6.141], [-1.962, 9.665, 7.44], [-1.894, 1.9, 7.448], [-1.925, 5.773, 7.475], [-5.72, 5.798, 7.553], [1.866, 5.768, 7.556], [-1.96, 7.738, 8.86], [-5.811, 3.84, 8.87], [1.94, 7.723, 8.884], [-1.894, 3.813, 8.872], [1.924, 3.857, 8.985], [-3.889, 3.447, 10.186], [0.017, 8.13, 10.199], [-3.87, 8.331, 10.34], [0.018, 3.259, 10.366], [-0.012, 0.007, 10.374], [-1.975, 5.81, 10.739], [-2.817, 9.99, 12.186], [-0.051, 9.651, 12.177], [-1.146, 1.602, 12.207], [-6.195, 5.012, 12.303], [2.232, 6.59, 12.326], [1.877, 3.874, 12.364], [-3.525, 4.636, 12.396], [-0.433, 6.963, 12.412], [-0.804, 4.278, 12.501], [-3.156, 7.32, 12.509], [3.81, 7.726, 14.132], [-5.105, 3.421, 14.145], [1.143, 8.18, 14.152], [-2.415, 3.016, 14.169], [0.35, 2.617, 14.166], [-4.292, 8.984, 14.173], [-1.554, 8.589, 14.174], [0.782, 5.447, 14.205], [-4.735, 6.14, 14.204], [-1.986, 5.794, 14.28], [1.876, 3.87, 16.078], [-6.22, 5.02, 16.098], [-2.749, 10.039, 16.106], [-3.138, 7.345, 16.092], [-0.819, 4.248, 16.082], [-1.205, 1.558, 16.092], [2.264, 6.575, 16.103], [-3.526, 4.634, 16.098], [-0.051, 9.652, 16.125], [-0.432, 6.96, 16.098], [0.346, 2.717, 18.026], [3.804, 7.732, 18.028], [-4.315, 8.865, 18.024], [-4.682, 6.19, 18.022], [-2.343, 3.116, 18.017], [1.119, 8.105, 18.018], [0.718, 5.384, 18.015], [-5.068, 3.509, 18.027], [-1.615, 8.48, 18.013], [-1.981, 5.783, 18.008], [1.87, 3.869, 19.976], [-6.212, 5.027, 19.958], [-2.745, 10.034, 19.93], [-3.132, 7.337, 19.944], [-0.826, 4.256, 19.955], [-1.214, 1.558, 19.939], [2.254, 6.568, 19.936], [-3.516, 4.641, 19.952], [-0.053, 9.648, 19.916], [-0.439, 6.955, 19.918]]}, "structure_relaxed_in_r2scan": {"lattice_angstrom": [[3.854, 7.707, 0.0], [-7.707, 3.854, 0.0], [-2.056, 2.568, 37.501]], "species": ["V", "V", "V", "V", "V", "V", "V", "V", "V", "V", "Pt", "Pt", "Pt", "Pt", "Pt", "Pt", "Pt", "Pt", "Pt", "Pt", "Ga", "Ga", "Ga", "Pt", "Ga", "Ga", "Ga", "P", "P", "P", "P", "P", "Ga", "Ga", "Ga", "Ga", "Ga", "P", "P", "P", "P", "P", "Ga", "Ga", "Ga", "Ga", "Ga", "P", "P", "P", "P", "P", "Ga", "Ga", "Ga", "Ga", "Ga", "P", "P", "P", "P", "P", "Ga", "Ga", "Ga", "Ga", "Ga", "P", "P", "P", "P", "P", "Ga", "Ga", "Ga", "Ga", "Ga", "P", "P", "P", "P", "P", "Ga", "Ga", "Ga", "Ga", "Ga", "P", "P", "P", "P", "P", "Ga", "Ga", "Ga", "Ga", "Ga", "P", "P", "P", "P", "P", "Ga", "Ga", "Ga", "Ga", "Ga", "Ga", "Pt", "Pt", "Pt", "Pt", "Pt", "Pt", "Pt", "Pt", "Pt", "Pt", "V", "V", "V", "V", "V", "V", "V", "V", "V", "V", "Pt", "Pt", "Pt", "Pt", "Pt", "Pt", "Pt", "Pt", "Pt", "Pt", "V", "V", "V", "V", "V", "V", "V", "V", "V", "V", "Pt", "Pt", "Pt", "Pt", "Pt", "Pt", "Pt", "Pt", "Pt", "Pt"], "cartesian_positions_angstrom": [[-1.832, 9.033, -15.686], [-2.219, 6.283, -15.664], [-5.353, 3.979, -15.623], [0.882, 8.616, -15.627], [-2.596, 3.612, -15.637], [-4.934, 6.722, -15.618], [0.102, 3.235, -15.607], [-0.305, 0.509, -15.608], [-4.582, 9.425, -15.593], [0.485, 5.874, -15.567], [-3.369, 7.853, -13.872], [-0.688, 7.499, -13.892], [-4.172, 2.477, -13.844], [-6.476, 5.504, -13.815], [-3.774, 5.133, -13.866], [-3.004, 10.548, -13.817], [-1.462, 2.082, -13.83], [-1.066, 4.734, -13.764], [1.646, 4.343, -13.706], [1.992, 7.116, -13.714], [-2.138, 6.333, -12.114], [0.16, 3.958, -11.66], [3.584, 7.772, -11.784], [-1.891, 8.875, -11.673], [-3.949, 3.882, -11.678], [-4.58, 7.825, -11.61], [0.563, 7.638, -11.619], [-3.942, 5.821, -10.238], [-0.019, 1.962, -10.348], [-3.809, 1.956, -10.309], [-3.868, 9.725, -10.287], [0.07, 5.794, -10.146], [-5.871, 5.749, -8.854], [-1.937, 5.804, -8.861], [-1.919, 9.603, -8.907], [-1.873, 1.938, -8.879], [1.959, 5.764, -8.772], [-5.787, 3.824, -7.513], [-1.938, 3.861, -7.512], [1.948, 7.732, -7.485], [-5.778, 7.669, -7.473], [-1.931, 7.718, -7.5], [0.003, 7.711, -6.136], [-3.861, 3.853, -6.14], [-3.85, 7.702, -6.123], [0.013, -0.0, -6.124], [-0.011, 3.856, -6.13], [-3.854, 1.927, -4.769], [-3.854, 5.781, -4.769], [-3.854, 9.634, -4.769], [0.0, 1.927, -4.769], [0.0, 5.781, -4.769], [1.927, 5.781, -3.406], [-1.927, 1.927, -3.406], [-1.927, 5.781, -3.406], [-1.927, 9.634, -3.406], [-5.781, 5.781, -3.406], [1.927, 7.708, -2.044], [-1.927, 3.854, -2.044], [-1.927, 7.708, -2.044], [-5.781, 3.854, -2.044], [1.927, 3.854, -2.044], [-3.854, 7.708, -0.681], [0.0, 0.0, -0.681], [0.0, 3.854, -0.681], [0.0, 7.708, -0.681], [-3.854, 3.854, -0.681], [-3.854, 9.634, 0.681], [0.0, 1.927, 0.681], [0.0, 5.781, 0.681], [0.0, 9.634, 0.681], [-3.854, 5.781, 0.681], [-1.927, 5.781, 2.044], [-1.927, 9.634, 2.044], [-5.781, 5.781, 2.044], [1.927, 5.781, 2.044], [-1.927, 1.927, 2.044], [-1.927, 7.708, 3.406], [-5.781, 3.854, 3.406], [1.927, 3.854, 3.406], [1.927, 7.708, 3.406], [-1.927, 3.854, 3.406], [0.0, 3.854, 4.769], [0.0, 7.708, 4.769], [-3.854, 3.854, 4.769], [-3.854, 7.708, 4.769], [-3.854, 11.561, 4.769], [0.002, 5.781, 6.132], [-0.0, 9.635, 6.112], [-3.856, 5.78, 6.134], [-3.92, 9.632, 6.135], [0.062, 1.93, 6.136], [-1.964, 9.694, 7.422], [-1.892, 1.872, 7.429], [-1.925, 5.776, 7.47], [-5.725, 5.8, 7.572], [1.867, 5.767, 7.573], [-1.944, 7.776, 8.8], [-5.805, 3.846, 8.898], [1.94, 7.719, 8.907], [-1.904, 3.782, 8.815], [1.924, 3.858, 9.016], [-3.854, 3.456, 10.194], [-0.014, 8.101, 10.202], [-3.803, 8.279, 10.306], [-0.044, 3.275, 10.335], [-0.007, 0.004, 10.4], [-1.973, 5.794, 10.785], [-2.801, 10.0, 12.273], [-0.043, 9.64, 12.241], [-1.146, 1.573, 12.283], [-6.201, 5.013, 12.34], [2.255, 6.563, 12.346], [1.879, 3.861, 12.353], [-3.538, 4.625, 12.417], [-0.405, 6.948, 12.418], [-0.794, 4.254, 12.497], [-3.155, 7.322, 12.499], [3.813, 7.714, 14.153], [-5.099, 3.435, 14.135], [1.15, 8.14, 14.14], [-2.41, 3.038, 14.153], [0.358, 2.641, 14.175], [-4.296, 8.937, 14.177], [-1.538, 8.532, 14.151], [0.752, 5.401, 14.201], [-4.696, 6.181, 14.202], [-1.974, 5.795, 14.265], [1.882, 3.863, 16.101], [-6.215, 5.007, 16.103], [-2.744, 10.03, 16.106], [-3.128, 7.342, 16.119], [-0.817, 4.239, 16.112], [-1.201, 1.549, 16.103], [2.271, 6.571, 16.106], [-3.518, 4.631, 16.111], [-0.046, 9.642, 16.109], [-0.425, 6.947, 16.113], [0.34, 2.703, 18.025], [3.814, 7.718, 18.024], [-4.292, 8.879, 18.03], [-4.666, 6.179, 18.026], [-2.355, 3.091, 18.029], [1.112, 8.1, 18.031], [0.718, 5.405, 18.025], [-5.05, 3.484, 18.033], [-1.59, 8.488, 18.03], [-1.969, 5.786, 18.022], [1.881, 3.863, 19.947], [-6.209, 5.022, 19.94], [-2.736, 10.027, 19.937], [-3.123, 7.329, 19.936], [-0.818, 4.249, 19.943], [-1.207, 1.555, 19.936], [2.263, 6.565, 19.941], [-3.51, 4.635, 19.948], [-0.043, 9.644, 19.95], [-0.433, 6.948, 19.947]]}}], "notes_on_the_results": {"notes": ["in cell 1 the two interfaces together are rich in the semiconductor's anions, as the search could choose among a face's endings and add atoms; a real contact with fewer to draw on could have another barrier", "the search could add or remove atoms at the chemical potentials given, as if from a reservoir, and the interface energy includes what that gained; had the two crystals been their only source, with pure elements left over, the same cells would give 1.61 J/m², or less if those elements reacted in turn"]}, "run_times": ["structure search with the learned potential PET-MAD, 8 runs (95 to 158 atoms): 520 to 897 s each on 16 vCPUs (AMD EPYC).", "r²SCAN relaxation in our DFT code, 3 runs (124 to 158 atoms): 80 to 688 s each on 16 vCPUs (AMD EPYC, Intel Xeon).", "r²SCAN single point in our DFT code (124 atoms): 443 s on 16 vCPUs (AMD EPYC).", "r²SCAN single point in our DFT code, 2 runs (126 to 158 atoms): 146 to 345 s each on 16 vCPUs (AMD EPYC)."]}